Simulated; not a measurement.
{"formula": "GeAsS", "space_group": "Pnna", "property": "point defect", "of": {"defect": "P on S's site"}, "method": {"name": "HSE06 supercell at one k-point, with the atoms held where r²SCAN+rVV10 left them after a search in PBEsol, and corrected for its size", "program": "VASP 6.6.1, with our DFT code for the band gap and the permittivities, and pydefect 0.10.1 for the correction", "known_error": "Only two deep acceptors' levels were checked, which were 0.06 and 0.13 eV deeper than measured."}, "notes": ["Charges from +1 to −1 were calculated, in a supercell of 48 atoms whose images lie 10.0 Å apart. There, at one mean-value k-point, away from Γ, VASP relaxed seven defect structures with PBEsol, and then, with r²SCAN+rVV10, the best at each charge that the defect held. A relaxation stops, often at its first step in the second functional, once it is predicted to gain under 4 meV more in the first or 8 meV in the second, and that gain is counted. One that runs out of steps may have up to 50 meV left. The size correction (after Kumagai and Oba) uses a static permittivity of 6.8 to 12.2 by axis.", "Only the nearest neighbours are listed, so longer bonds may be left out.", "The remaining notes are on the crystal's structure and ground state.", "The gap in r²SCAN+rVV10 is typically 20 to 30% too narrow, by our tests."], "caution": "Some of these results are doubtful; see the notes after them.", "structure": {"cell": {"a": 4.981, "b": 10.004, "c": 11.635}, "sites": [["Ge", "4c", 0.25, 0, 0.2373], ["Ge", "4d", 0.6909, 0.25, 0.25], ["As", "8e", 0.0814, 0.5897, 0.8751], ["S", "8e", 0.0743, 0.651, 0.3811]], "relaxed_in": "r²SCAN+rVV10", "starting_structure": "a guess, made by putting other elements into another crystal's structure, and relaxing or resizing it with learned potentials"}, "values": {"host_band_gap_eV": 2.59, "stable_charges": [1, 0, -1], "transition_levels": [{"charges": "+1/0", "above_valence_band_eV": 0.97, "below_conduction_band_eV": 1.62}, {"charges": "0/-1", "above_valence_band_eV": 1.21, "below_conduction_band_eV": 1.38}]}, "ground_state": {"method": "r²SCAN+rVV10", "program": "our DFT code", "energy_above_hull_meV_per_atom": 0, "magnetic_order": "none"}, "notes_on_the_results": {"notes": ["VASP then ran HSE06 on three of the defect's structures and on the perfect cell, with the atoms held. Those are the states that were stable in r²SCAN or might become so, and the hybrid hasn't tested any other charge. The valence-band top is the perfect cell's highest level, moved by r²SCAN's step from its k-point to the true top, and the gap of 2.6 eV is HSE06's by our DFT code.", "As the Fermi level rises through the gap, the defect's charge goes from +1 to 0, then −1. (+1/0) lies 0.97 eV above the valence-band top and 1.62 eV below the conduction-band bottom. (0/−1) lies 1.21 eV above the valence-band top and 1.38 eV below the conduction-band bottom.", "Counting from the valence-band top, the study from r²SCAN+rVV10's energies, in the same gap, has (+1/0) at 0.68 eV; (0/−1) at 1.15 eV.", "At a charge of −1, it has 2 Ge at 2.27 Å, where S had 2 Ge at 2.24 Å, and lies 0.3 Å off the site. At a charge of 0, with one unpaired electron and 52% of the atoms' spin on one P, it has 2 Ge at 2.32 Å, where S had 2 Ge at 2.24 Å, and lies 0.4 Å off the site. At a charge of +1, it has 1 S at 2.21 Å and 2 Ge at 2.32 Å, where S had 2 Ge at 2.24 Å, and lies 0.7 Å off the site, and one S atom has moved 0.9 Å towards the defect's site.", "HSE06 often makes so wide a gap too narrow, by a few tenths of an eV or, in the widest, by over 2 eV, so levels may lie further from one edge or both than is given, and one just inside the true gap may be missed."]}, "run_times": {"this_property": ["Our DFT code, r²SCAN single point (24 atoms, 16 k-points): 14 s on 4 vCPUs (AMD EPYC).", "Our DFT code, r²SCAN single point (24 atoms, 72 k-points): 11 s on 16 vCPUs (AMD EPYC).", "Our DFT code, r²SCAN single point with band energies, 3 runs (24 atoms, 16 k-points): from 9 s (bands at 20 k-points) to 19 s (bands at 53 k-points) on 16 vCPUs (AMD EPYC), summing to 42 s.", "Our DFT code, r²SCAN single point with band energies, 2 runs (24 atoms): 21 s (16 k-points, bands at 10 k-points) and 26 s (32 k-points, bands at 4 k-points) on 4 vCPUs (AMD EPYC).", "Our DFT code, HSE06 single point with band energies (24 atoms, 20 k-points, bands at 5 k-points): 3.6 min on 32 vCPUs (AMD EPYC).", "Our DFT code, r²SCAN DFPT Γ-point phonons, permittivity and Born charges with their ground state (24 atoms, 36 k-points, further k-points of its own for the field's response): 3.0 min on 16 vCPUs (AMD EPYC).", "pydefect, finite-size charge corrections, 8 runs: 2 to 3 s each on 4 vCPUs, summing to 18 s.", "Its runs, timed or not, include those on the perfect crystal, and the semilocal search for the defect's structures."]}}